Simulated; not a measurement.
{"formula": "Hg3RuO2F6", "space_group": "P-3m1", "property": "magnetic ground state among collinear orders", "method": {"name": "r²SCAN+rVV10", "program": "dft", "known_error": "On insulators without a U in our tests, it told rightly whether a magnet has a net moment or is an antiferromagnet in 124 of 135, missed measured ordered moments by 0.4 μB on average, and gave an order to 9 of 22 that really have none. Its competing phases and elements may have used any of our builds. Put on one zero, their energies agreed within 0.13 meV per atom in nine of ten, but about one magnetic run in fifty ended in another state."}, "notes": ["The moments are spins alone, and a site's is that within a sphere whose radius is about 0.4 of its atom's shortest bond. That holds only a third to three quarters of a 4d or 5d ion's spin.", "The values with spin–orbit coupling rest on a further run, with no atom moved and the spins started along c. All the others leave it out.", "The ground state's two gaps alone don't show whether spin–orbit coupling has inverted the bands.", "Without a U, the gap in r²SCAN+rVV10 of a compound with moments on an open d shell can be several times too narrow.", "With spin–orbit coupling a gap in r²SCAN+rVV10 is usually too narrow, unless the bands are inverted, so it needn't be nearer the real one than the gap without.", "The magnetic orders were compared without spin–orbit coupling, which is strong on Ru, and can change which is lowest."], "caution": "Some of these results are doubtful; see the notes after them.", "structure": {"cell": {"a": 6.85, "c": 4.919}, "sites": [["Hg", "3e", 0.5, 0, 0], ["Ru", "1b", 0, 0, 0.5], ["O", "2d", "1/3", "2/3", 0.1141], ["F", "6i", 0.136, 0.864, 0.7134]], "relaxed_in": "r²SCAN+rVV10", "starting_structure": "a calculated one, made by putting other elements into a structure from the Materials Project or the Crystallography Open Database and relaxing it with the learned potential PET-OMat"}, "values": {"magnetic_order": "antiferromagnetic", "kind_of_order_is_decided_in_this_method": true, "net_moment_μB_per_formula_unit": 0.0, "site_moments_μB": {"Ru": [1.18, -1.18], "F": [0.05, -0.05]}, "with_spin_orbit": {"sizes_of_spin_moments_μB": {"Ru": 1.17}}, "without_it_on_the_same_k_points": {"sizes_of_spin_moments_μB": {"Ru": 1.18}}, "list_of_orders": [{"order": "the ground state's order (spins opposed in all of the Ru–Ru pairs at 4.92 Å and none at 6.85 Å)", "energy_meV_per_magnetic_atom": -1.9}, {"order": "spins opposed in all of the Ru–Ru pairs at 4.92 Å and 2/3 at 6.85 Å", "energy_meV_per_magnetic_atom": -1.1}, {"order": "spins opposed in none of the Ru–Ru pairs at 4.92 Å and 2/3 at 6.85 Å", "energy_meV_per_magnetic_atom": -0.6}, {"order": "parallel spins", "energy_meV_per_magnetic_atom": 0}]}, "ground_state": {"method": "r²SCAN+rVV10", "program": "dft", "energy_above_hull_meV_per_atom": 104}, "notes_on_the_results": {"notes": ["By their coarse meshes of k-points, the list's energies can be several meV off.", "Spins are opposed in all of the Ru–Ru pairs at 4.92 Å and in none at 6.85 Å. The spins form alternating (001) layers, 4.9 Å apart.", "This is the lowest state found from nine collinear starts. The list's distances and energies, per Ru, are from rougher runs with fewer k-points, on the structure relaxed from parallel spins. With the full k-points, and relaxed only where that promised a gain, this state lies 1.9 meV per Ru below parallel spins. Relaxing this order promised next to no gain, so its structure is the one to which the parallel start relaxed. The list leaves out the state without moments, which lies at +987."]}}